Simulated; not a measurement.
{"formula": "YRhNpO6", "space_group": "P-31c", "property": "Mössbauer parameters", "of": {"nucleus": "237Np"}, "method": {"name": "r²SCAN", "program": "dft", "known_error": "In our tests its isomer shifts missed 6 measured ones by 6 mm/s on average, of a range of 92."}, "notes": ["The parameters are for atoms at rest. They are calculated with harder PAW data than usual. Velocities are for the γ ray of 59.54 keV. They are calculated without the U, on the structure and in the magnetic order that r²SCAN+U gave. The coupling is eQVzz, for the ground level's tabulated quadrupole moment Q of +3886 mb (Stone, IAEA, INDC(NDS)-0833, 2021).", "The isomer shift is against NpAl₂, from the density at the nucleus by a straight line that is fitted to the measured shifts of 6 sites. So few sites, of which only one is in a metal, make the known error itself unsure. The one of Np(VI) was missed by 16 mm/s when it was left out of the fit. We haven't compared this nucleus's calculated couplings with measured ones.", "Spin–orbit coupling is left out, which can move the gradients at and beside Np. In our tests it moved some heavy elements' by next to nothing, and Bi's in Bi₂Se₃ by over half.", "The gradients are those of the magnetic state, whose order, uneven filling of the orbitals or slight distortion can give a site a gradient or an asymmetry that the structure's symmetry forbids.", "The remaining notes are on the crystal's structure and ground state.", "The ground state's moments on neptunium are the spins alone, without the orbital moments that spin–orbit coupling brings. The real moments on neptunium, and their order, may be quite different, or they may vanish.", "r²SCAN+U can choose the wrong magnetic order, or give one to a crystal that really has none."], "caution": "The crystal's structure or ground state is in some doubt; see the notes after the results.", "structure": {"cell": {"a": 5.226, "c": 10.115}, "sites": [["Y", "2b", 0, 0, 0], ["Rh", "2c", "1/3", "2/3", 0.25], ["Np", "2d", "2/3", "1/3", 0.25], ["O", "12i", 0.0079, 0.3505, 0.1366]], "relaxed_in": "r²SCAN+U (U = 1 eV on Np)", "starting_structure": "a calculated one from the Alexandria database"}, "values": {"sites": {"Np": {"isomer_shift_mm_per_s": -57, "quadrupole_coupling_mm_per_s": null}}}, "ground_state": {"method": "r²SCAN+U", "program": "dft", "energy_above_hull_meV_per_atom": 51, "magnetic_order": "antiferromagnetic", "kind_of_order_is_decided_in_this_method": false}, "notes_on_the_results": {"notes": ["At Np the calculation gives a quadrupole coupling eQVzz of +33.72 mm/s, from Vzz = +17.2 along c and η = 0, with Vzz in 10²¹ V/m².", "No quadrupole coupling is given as a value, since the f shell may be partly filled, and this calculation can't be relied on for which of its orbitals are filled.", "No hyperfine field is given, since at Np it usually comes mostly from the 5f electrons' orbital moment, which needs spin–orbit coupling.", "The remaining notes are on the crystal's structure and ground state.", "The magnetic order is undecided, since the lowest states are too close to rank with confidence.", "The electrons with a U may settle in several states, and this is the lowest that a search found in this cell."]}, "run_times": {"this_property": ["r²SCAN single point (18 atoms, 48 k-points, spin-polarised): 70 s on 4 vCPUs (Intel Xeon).", "r²SCAN single point (18 atoms, 196 k-points, spin-polarised): 42 s on 16 vCPUs (Intel Xeon).", "r²SCAN single point with electric field gradients (18 atoms, 196 k-points, spin-polarised, 800 eV cutoff): 2.3 min on 16 vCPUs (Intel Xeon).", "Together these used 53 vCPU-minutes."]}}